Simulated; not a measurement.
{"formula": "K3NaCr2O8", "space_group": "C2/c", "property": "band gap", "method": {"name": "HSE06, without phonons or spin–orbit coupling, but for the values that name the coupling", "program": "dft", "known_error": "We have no test on chromates, and in our tests on 35 oxides of other early transition metals with wide gaps, HSE06 lay 1.0 eV above the measured edge of absorption on average."}, "notes": ["The chromate ion also absorbs light below this gap, by an excitation within the ion, so the gap is no edge of absorption.", "Coordinates of k are in the reciprocal axes of the conventional cell."], "structure": {"cell": {"a": 10.059, "b": 5.83, "c": 14.971, "beta": 89.75}, "sites": [["K", "4e", 0, 0.0564, 0.25], ["K", "8f", 0.172, 0.4796, 0.5858], ["Na", "4a", 0, 0, 0], ["Cr", "8f", 0.1625, 0.4832, 0.8644], ["O", "8f", 0.0829, 0.2416, 0.8836], ["O", "8f", 0.0826, 0.306, 0.4149], ["O", "8f", 0.1718, 0.4613, 0.2583], ["O", "8f", 0.1876, 0.0336, 0.092]], "relaxed_in": "r²SCAN", "starting_structure": "a measured one from the Crystallography Open Database"}, "values": {"band_gap_eV": 4.46, "gap_type": "indirect, but nearly direct", "valence_top_at": "Γ", "conduction_bottom_at": "zone-boundary point k = (0.5, 0.5, 0.5)", "least_direct_gap_eV": 4.48, "least_direct_gap_at": "zone-boundary point k = (0.5, 0.5, 0)", "band_gap_with_spin_orbit_eV": 4.45}, "ground_state": {"method": "r²SCAN", "program": "dft", "energy_above_hull_meV_per_atom": 0, "band_gap_eV": 3.29, "magnetic_order": "none"}, "notes_on_the_results": {"notes": ["The gap with spin–orbit coupling is HSE06's, less the 0.01 eV that the coupling takes from the gap in r²SCAN on this structure."]}, "run_times": {"this_property": ["HSE06 single point with band energies (28 atoms, 12 k-points, bands at 6 k-points): 29 s on 16 vCPUs (AMD EPYC).", "r²SCAN+SOC single point with band energies (28 atoms, 24 k-points, with a search for the band edges over many further k-points): 22 s on 16 vCPUs (AMD EPYC).", "Together these used 14 vCPU-minutes.", "Of these, the runs added for a study of the band edges with spin–orbit coupling (methods run: r²SCAN+SOC) used 5.9 vCPU-minutes.", "A calculation may also rest on runs that weren't added for it."]}}